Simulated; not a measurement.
{"formula": "PdZnInGa", "space_group": "I4mm", "property": "plasma frequency and Fermi velocity", "method": {"name": "r²SCAN", "program": "The DFT code and BoltzTraP2 26.3.1", "known_error": "In our tests on 28 metals, its plasma frequencies missed the measured ones by 13% in the median and were mostly too high, most of all in the magnets Fe and FeSn, at 1.7 and 2.6 times the measured."}, "notes": ["BoltzTraP2 interpolated the bands from 814 irreducible k-points. The sums over the Fermi surface are at 300 K, without spin–orbit coupling. The plasma frequency is Drude's, unscreened. All electrons are taken to have one mean free path λ, which isn't calculated. Correlations that make electrons heavier are left out."], "values": {"plasma_frequency_eV": 7.07, "rms_fermi_velocity_1e5_m_per_s": 9.65, "resistivity_times_mean_free_path_1e-16_ohm_m2": 10.4, "lowest_plasma_frequency_eV": 7.04, "highest_plasma_frequency_eV": 7.09, "resistivity_times_mean_free_path_along_best_axis_1e-16_ohm_m2": 10.3, "resistivity_times_mean_free_path_along_worst_axis_1e-16_ohm_m2": 10.5}, "structure": {"cell": {"a": 3.086, "c": 15.169}, "sites": [["Pd", "2a", 0, 0, 0], ["Zn", "2a", 0, 0, 0.3995], ["In", "2a", 0, 0, 0.7712], ["Ga", "2a", 0, 0, 0.593]], "relaxed_in": "r²SCAN", "starting_structure": "a calculated one from the Alexandria database"}, "ground_state": {"method": "r²SCAN", "program": "dft", "energy_above_hull_meV_per_atom": 109, "magnetic_order": "none"}, "notes_on_the_results": {"notes": ["The plasma frequency is 7.09 eV in the ab plane and 7.04 along c, with a root mean square of 7.07. On their own k-mesh, these sums have 0.37 states per eV and atom at the Fermi level.", "The resistivity times λ is 10.3 × 10⁻¹⁶ Ω m² in the ab plane and 10.5 along c, with a harmonic mean of 10.4.", "The remaining notes are on the crystal's structure and ground state.", "The crystal's relaxation began in space group Cm with 4 atoms in the primitive cell, and ended within 0.03 Å of the higher symmetry of space group I4mm."]}, "run_times": {"this_property": ["r²SCAN single point with band energies, 2 runs (4 atoms, 676 k-points): 32 s (bands at 304 k-points) and 44 s (bands at 320 k-points) on 4 vCPUs (Intel Xeon).", "r²SCAN single point with band energies (4 atoms, 676 k-points, bands at 814 k-points): 16 s on 16 vCPUs (Intel Xeon).", "BoltzTraP2, band interpolation and Boltzmann transport, 2 runs (4 atoms, 3 bands): 6 s (304 irreducible k-points) and 6 s (814 irreducible k-points) on 4 vCPUs (AMD EPYC).", "Together these used 10 vCPU-minutes."]}}